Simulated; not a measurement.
{"step": "CH3CH* → CH3C* + H*", "face": "MnP-type RhSi(011)", "about": "Part of a network of reactions for the thermal atomic layer deposition of RhSi on itself. The slab was cut from the crystal at rev-vdW-DF2's lattice (a = 5.570, b = 3.107, c = 6.393 Å), and is 7.0 Å thick, with its lowest 50% of atoms held and Si outermost. In rev-vdW-DF2 it had the lowest surface energy of 38 endings of 9 low-index faces that aren't polar, each in its smallest cell, at chemical potentials midway between those of the film's equilibria with its two neighbouring solids. In rev-vdW-DF2's tests of this slab with Cl, CO and an adatom, a finer k-mesh than the energies' moved an energy of adsorption by up to 0.02 eV (1.2%), and more held layers by 0.05 eV (3.8%), where the percentages are of those energies' mean size. The film is taken to be this form of the crystal, though it may grow in another, or be amorphous.", "method": "Plane-wave PAW DFT in our DFT code. rev-vdW-DF2 made the structures and vibrations, from starts that learned potentials proposed, and r²SCAN+rVV10, optB88-vdW and RPBE are single points on those structures. optB88-vdW is close kin to rev-vdW-DF2, so their agreement shows little, and RPBE has no dispersion, so it binds large fragments too weakly. A star marks what is adsorbed. Each fragment is alone in its cell on a clean face, where a film that grows is crowded and rough. Energies are electronic, with no zero-point energy unless they say so. The slab is Rh48Si48, with its lowest 48 atoms held, in a cell of 1.58 nm² by 22.5 Å, with a dipole correction. Its k-mesh is 2×2 shifted for structures and 2×2 shifted for energies, which are extrapolated from a Gaussian smearing of 0.2 eV. Each energy had a search for lower electronic states. rev-vdW-DF2's also tested for a magnet, and the other methods have spin only where it found one. Wavenumbers are with the slab held still, so by the reduced mass the stretch of a bond to one of its atoms is too low, by up to about half where that atom is much the lighter. Reactants and products are each at their lowest found, and apart, from runs that aren't among those timed here. Atoms count as bonded within 1.22 times the sum of their covalent radii plus 0.1 Å, and hollows of different stacking aren't told apart.", "search": "The learned potential PET-MAD began 18 scans and 40 guesses with the bonds half made, and refined the lowest, which it also tried at 24 other places. Another learned potential climbed from 32 copies of the lowest tops. DFT tried 2 of the lowest paths, and a lower one may exist. Moves between sites and conformers are taken to be faster than the step. One calculator jumped between all these structures, which is the likely cause of any warning on its trajectory's energy.", "known_errors": ["Against 15 barriers of small molecules on Ru, Rh, Ir and NiAl, derived from measurements (three are those of functionals that match molecular beams, one of them RPBE), the mean absolute error was 0.41 eV (46% of the mean size) in rev-vdW-DF2, 0.50 (55%) in r²SCAN+rVV10, 0.35 (39%) in optB88-vdW and 0.16 (18%) in RPBE. On average rev-vdW-DF2 put the 7 from the gas 0.56 eV (77%) too low, the 5 splittings on the surface 0.29 eV (31%) too low and the 3 recombinations 0.28 eV (22%) too high. In rev-vdW-DF2, 29 differences between them of over 0.2 eV (0.87 on average) were 58% off, and 86% had the right sign. So rev-vdW-DF2 missed our pass mark (0.2 eV and 25%, with differences under 50% off and 85% right in sign). RPBE met it. Trends between faces are barely tested. No measured case had a halogen, a precursor or a large ligand, or was on Mo or a silicide.", "A random 162 steps were searched again on PET-MAD alone, about three times as hard and from another seed. In rev-vdW-DF2 its top was over 0.1 eV lower (about 14% of a typical barrier) in 24, and that much higher in 11. Only 10 of the lower ones were converged saddles that lead to the products, and those were at most 0.5 eV lower.", "As a test of the program alone, VASP made r²SCAN+rVV10 single points on the same structures for 1099 steps of smaller fragments without spin. Its barriers differed from our DFT code's by a mean 0.004 eV (0.6% of their mean size), and by at most 0.03."], "outcome": "The top is a saddle that was converged on DFT's forces, with a negative curvature along its mode. DFT relaxations from its two sides gave the structures before and after it. Those could stop at 0.05 eV/Å, so either may be a shelf and no true minimum.", "top_above_the_reactants_eV": {"rev-vdW-DF2": 1.23, "r²SCAN+rVV10": 1.29, "optB88-vdW": 1.33, "RPBE": 1.37, "range": "0.14 eV, 11% of their mean size (0.10 eV without RPBE)"}, "reaction_energy_eV": {"rev-vdW-DF2": 0.83, "r²SCAN+rVV10": 0.88, "optB88-vdW": 0.81, "RPBE": 0.91, "range": "0.10 eV, 12% of their mean size (0.07 eV without RPBE)", "signs": "agree"}, "rates": {"about": "By transition-state theory, at kT/h over the highest in free energy of the top and the two sides, with no tunnelling, diffusion or count of equivalent paths. Where two fragments meet, a constant is per site, and is to be multiplied by both coverages. The adsorbate's atoms vibrate harmonically on a rigid slab, with imaginary modes and those under 50 cm⁻¹ raised to that, which understates the entropy of what is loosely bound.", "°C": [200, 300, 400], "forward": {"rev-vdW-DF2_zero_point_change_to_the_top_eV": -0.15, "rev-vdW-DF2_prefactor_over_the_top_at_300_°C_per_s": "7.5e+12", "log10_rate_constant_per_s": {"rev-vdW-DF2": [1.3, 3.4, 4.9], "r²SCAN+rVV10": [0.7, 2.9, 4.5], "optB88-vdW": [0.3, 2.6, 4.2], "RPBE": [-0.2, 2.2, 3.8], "range": [1.5, 1.2, 1.1], "range_without_RPBE": [1.0, 0.8, 0.7]}}, "backward": {"rev-vdW-DF2_zero_point_change_to_the_top_eV": -0.04, "rev-vdW-DF2_prefactor_over_the_top_at_300_°C_per_s": "6.7e+12", "log10_rate_constant_per_s": {"rev-vdW-DF2": [8.9, 9.6, 10.1], "r²SCAN+rVV10": [8.8, 9.6, 10.1], "optB88-vdW": [7.7, 8.6, 9.3], "RPBE": [8.2, 9.0, 9.6], "range": [1.2, 1.0, 0.8], "range_without_RPBE": [1.2, 1.0, 0.8]}}}, "in_rev-vdW-DF2": {"apart": {"CH3CH*": "C to 1 Rh and 1 Si", "CH3C*": "C to 2 Rh and 1 Si", "H*": "H to 1 Si"}, "along_the_path": {"before": {"eV_against_the_top_on_the_structures_mesh": -0.68, "parting_C1–H2_Å": 1.11, "bonded": "C to 1 Rh and 1 Si"}, "top": {"eV_against_the_top_on_the_structures_mesh": 0.0, "parting_C1–H2_Å": 1.69, "bonded": "C to 2 Rh and 1 Si; H to 1 Rh"}, "after": {"eV_against_the_top_on_the_structures_mesh": -0.47, "parting_C1–H2_Å": 2.69, "bonded": "C to 2 Rh and 1 Si; H to 2 Rh"}}, "at_the_top": {"bonds_to_the_slab_Å": {"C1–Si(s)": [1.83], "C1–Rh(s)": [2.15, 2.19], "H2–Rh(s)": [1.63]}, "own_bonds_Å": {"C1–C3": 1.5, "C3–H4": 1.1, "C3–H5": 1.1, "C3–H6": 1.1}, "bader_charge_e": -0.84, "bader_charges_e": {"C1": -0.92, "H2": -0.03, "C3": 0.06, "H4": 0.02, "H5": 0.02, "H6": 0.01}, "work_function_eV": {"clean": 4.84, "with_it": 4.64}, "d_band_centre_of_the_bonded_atoms_when_clean_eV": -2.06, "largest_move_of_a_slab_atom_Å": 0.38, "wavenumbers_cm-1": "750i 152 183 265 337 356 408 528 983 1003 1119 1341 1403 1414 1903 2891 2949 2965", "structure_Å": "C1 0.00 0.00 0.97; H2 -0.06 1.69 0.98; C3 -0.76 -0.03 2.26; H4 -0.92 -1.08 2.58; H5 -0.20 0.49 3.06; H6 -1.75 0.44 2.16; Rh(s) -0.86 -0.97 -0.74; Rh(s) 0.60 1.51 -0.50; Si(s) 1.56 -0.71 0.32"}}, "run_times": ["a search for a fragment's poses with the learned potential PET-MAD (102 atoms): 133 s on 16 vCPUs (Intel Xeon).", "a search for a step's saddles with the learned potential PET-MAD (102 atoms): 567 s on 16 vCPUs (AMD EPYC).", "rev-vdW-DF2 search for a saddle and its ends in our DFT code, with the learned potential PET-MAD choosing the steps (102 atoms): 1,061 s on 16 vCPUs (AMD EPYC).", "rev-vdW-DF2 relaxation of a slab in our DFT code (96 atoms): 34 s on 16 vCPUs (AMD EPYC).", "rev-vdW-DF2 single point on a slab in our DFT code, with a search for lower electronic states, 3 runs (96 to 102 atoms): 20 to 370 s each on 16 vCPUs (AMD EPYC).", "r²SCAN+rVV10 single point on a slab in our DFT code, with a search for lower electronic states, 2 runs (96 to 102 atoms): 98 to 274 s each on 16 vCPUs (AMD EPYC).", "optB88-vdW single point on a slab in our DFT code, with a search for lower electronic states, 2 runs (96 to 102 atoms): 34 to 65 s each on 16 vCPUs (AMD EPYC).", "RPBE single point on a slab in our DFT code, with a search for lower electronic states, 2 runs (96 to 102 atoms): 19 to 53 s each on 16 vCPUs (AMD EPYC).", "searches for saddles and their ends with a learned potential, and not DFT (102 atoms): 14 s on one shared H100.", "rev-vdW-DF2 force constants of an adsorbate by finite differences in our DFT code (102 atoms): 972 s on 16 vCPUs (AMD EPYC)."]}